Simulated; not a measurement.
{"material": "monolayer BiOCl on RuAl(110)", "family": "contacts to monolayer semiconductors", "design": {"channel": "BiOCl", "contact": "RuAl", "face": null}, "system": "monolayer BiOCl on RuAl(110)", "channel": "BiOCl", "contact": "RuAl", "contact_structure": "B2", "contact_face": "(110)", "method": "One unstrained sheet on a slab of the contact, relaxed in r²SCAN+rVV10 by our DFT code, with 0.1 eV of Gaussian smearing, from a structure that the learned potential PET-MAD had chosen and relaxed. The Fermi level and the electrostatic potential are from r²SCAN+rVV10 single points in our DFT code. The work of separation is from r²SCAN+rVV10 single points on the whole and its two parts, in our DFT code. The free sheet's HSE06 band edges, from our DFT code, with spin–orbit shifts from HSE06 runs with and without the coupling in our DFT code, are placed by the electrostatic potential at the sheet's innermost atoms. The values are the cells' weighted mean. The check against measurements used spin–orbit shifts from r²SCAN+rVV10 in VASP, and wasn't repeated with the shifts that are used here.", "check_against_measurements": {"summary": "Against published spectra of 18 monolayers on clean conductors (such as those of Bruix et al.), hole barriers were 0.20 eV off (root mean square, and 0.64 at worst), and the change from one channel to another 0.13 eV off, while three monolayer transistors' electron barriers (Xing et al. and Liu et al.) were 0.16 to 0.63 eV under the calculated ones. The change from one contact to another is much less sure: in those spectra it was 0.23 eV off, no better than predicting no change (0.20), and in devices, mostly of thicker flakes that were calculated as one sheet, it was 0.34 eV off against 0.42, a gain that rests on one laboratory's series, with only 5 of 14 large calculated changes measured at half their size or more. One more measured contact gave no result, as its relaxation didn't settle. A later comparison, with one spectrum each of MoSSe, WSSe, PtTe₂, phosphorene, arsenene and PbI₂ (such as that of Sakano et al.), was worse: their hole barriers were 0.38 eV off (0.73 for phosphorene), and a change of channel 0.41 eV, against 0.73 for predicting none. Beyond those, only the dichalcogenides of Mo and W, PtSe₂, InSe and GaSe were compared. The other properties, the metallic compounds and most of the other contacts weren't.", "properties": {"electron barrier": {"bar": "missed, with an error of 0.23 eV in a change of contact in spectra, against 0.20 for predicting no change, though it met the bar in devices and, over all the spectra, for a change of channel", "least_change_taken_as_resolved": "0.45 eV"}, "hole barrier": {"bar": "missed, with an error of 0.23 eV in a change of contact in spectra, against 0.20 for predicting no change, though it met the bar in devices and, over all the spectra, for a change of channel", "least_change_taken_as_resolved": "0.45 eV"}}, "failed": {"a barrier's change between two contacts, against spectra": "an error in a change of 0.23 eV, against a bar of 0.40 and 0.20 for predicting no change, though it beat that against devices"}}, "limits": "This is an ideal, clean and static contact to an undoped sheet, unlike a metal that is evaporated straight onto one. The free sheet's edges are moved rigidly, which leaves out the contact's screening of the gap and the mixing of their states. Barriers read from transistors can be far lower. Only pure Fe, Co and Ni have spin, and no charge density wave is looked for, though a contact's free top layer can relax into one. The sheet can shift one thin slab's work function by up to about 0.3 eV.", "caution": "Some of these results are doubtful; see the notes after them.", "definitions": "The electron barrier is the sheet's conduction edge less the Fermi level, and the hole barrier the Fermi level less its valence edge. The spacing is between the two facing planes of atoms. The work of separation parts the two without letting either relax.", "free_sheet": {"structure": "matlockite type", "lattice_A": [3.851, 3.851], "ionisation_energy_eV": 8.152, "electron_affinity_eV": 4.731}, "values": {"electron_barrier_eV": -0.368, "hole_barrier_eV": 3.79, "work_function_of_slab_underside_eV": 4.836, "vacuum_level_change_on_adding_sheet_eV": -0.449, "rigid_work_of_separation_J_per_m2": 0.503, "spacing_between_outer_planes_A": 2.723}, "cells": [{"contact_thickness": "5 planes", "contact_strains": [0.023, -0.0355], "area_A2": 74.17, "weight": 0.5, "values": {"electron_barrier_eV": -0.365, "hole_barrier_eV": 3.786, "work_function_of_slab_underside_eV": 4.839, "vacuum_level_change_on_adding_sheet_eV": -0.446, "rigid_work_of_separation_J_per_m2": 0.506, "spacing_between_outer_planes_A": 2.718}, "largest_force_eV_per_A": 0.016, "structure_from_learned_potential": {"cell_A": [[3.851, 7.703, 0.0], [-7.703, 3.851, 0.0], [0.0, 0.0, 30.477]], "symbols": ["Bi", "Cl", "Bi", "O", "O", "Cl", "Bi", "Cl", "Bi", "O", "O", "Cl", "Bi", "Cl", "Bi", "O", "O", "Cl", "Bi", "Cl", "Bi", "O", "O", "Cl", "Bi", "Cl", "Bi", "O", "O", "Cl", "Ru", "Ru", "Ru", "Ru", "Ru", "Ru", "Al", "Al", "Al", "Al", "Al", "Al", "Ru", "Ru", "Ru", "Ru", "Ru", "Ru", "Al", "Al", "Al", "Al", "Al", "Al", "Ru", "Ru", "Ru", "Ru", "Ru", "Ru", "Al", "Al", "Al", "Al", "Al", "Al", "Ru", "Ru", "Ru", "Ru", "Ru", "Ru", "Al", "Al", "Al", "Al", "Al", "Al", "Ru", "Ru", "Ru", "Ru", "Ru", "Ru", "Al", "Al", "Al", "Al", "Al", "Al"], "positions_A": [[-6.37, 8.186, 22.089], [-4.445, 10.108, 23.472], [-4.448, 10.112, 19.554], [-6.363, 10.117, 20.805], [-4.447, 8.176, 20.801], [-6.243, 8.08, 18.046], [-6.367, 12.049, 22.084], [-4.451, 13.969, 23.477], [-4.442, 13.965, 19.556], [-6.37, 13.976, 20.8], [-4.453, 12.042, 20.794], [-6.412, 12.227, 18.046], [-2.516, 4.344, 22.078], [-0.58, 6.276, 23.475], [-0.579, 6.267, 19.557], [-2.498, 6.265, 20.8], [-0.574, 4.346, 20.802], [-2.465, 4.39, 18.156], [-2.514, 8.192, 22.074], [-0.594, 10.114, 23.472], [-0.585, 10.124, 19.546], [-2.534, 10.117, 20.792], [-0.581, 8.202, 20.786], [-2.52, 8.133, 18.154], [-2.517, 12.037, 22.081], [-0.579, 13.963, 23.475], [-0.594, 13.972, 19.556], [-2.518, 13.958, 20.809], [-0.599, 12.037, 20.814], [-2.679, 11.97, 18.008], [1.872, 3.879, 15.584], [0.062, -0.043, 15.535], [-0.659, 5.172, 15.469], [-2.539, 1.261, 15.579], [-3.197, 6.412, 15.493], [-5.146, 2.574, 15.46], [-3.567, 8.962, 15.413], [-5.429, 5.195, 15.409], [1.627, 6.431, 15.403], [-0.336, 2.552, 15.398], [-0.939, 7.718, 15.401], [-2.9, 3.809, 15.437], [2.889, 5.777, 13.346], [0.963, 1.926, 13.346], [0.321, 7.061, 13.346], [-1.605, 3.21, 13.346], [-2.247, 8.345, 13.346], [-4.172, 4.493, 13.346], [-6.419, 3.21, 13.388], [-4.493, 7.061, 13.388], [-1.284, 0.642, 13.388], [0.642, 4.493, 13.388], [-3.852, 1.926, 13.388], [-1.926, 5.777, 13.388], [0.0, 0.0, 11.245], [1.926, 3.852, 11.245], [-2.568, 1.284, 11.245], [-0.642, 5.135, 11.245], [-5.135, 2.568, 11.245], [-3.21, 6.419, 11.245], [-5.456, 5.135, 11.232], [-3.53, 8.987, 11.232], [-0.321, 2.568, 11.232], [1.605, 6.419, 11.232], [-2.889, 3.852, 11.232], [-0.963, 7.703, 11.232], [0.963, 1.926, 9.121], [2.889, 5.777, 9.121], [-1.605, 3.21, 9.121], [0.321, 7.061, 9.121], [-4.172, 4.493, 9.121], [-2.247, 8.345, 9.121], [-4.493, 7.061, 9.11], [-6.419, 3.21, 9.11], [0.642, 4.493, 9.11], [-1.284, 0.642, 9.11], [-1.926, 5.777, 9.11], [-3.852, 1.926, 9.11], [1.926, 3.852, 7.005], [0.0, 0.0, 7.005], [-0.642, 5.135, 7.005], [-2.568, 1.284, 7.005], [-3.21, 6.419, 7.005], [-5.135, 2.568, 7.005], [-3.53, 8.987, 7.0], [-5.456, 5.135, 7.0], [1.605, 6.419, 7.0], [-0.321, 2.568, 7.0], [-0.963, 7.703, 7.0], [-2.889, 3.852, 7.0]]}, "structure_after_dft": {"cell_A": [[3.851, 7.703, 0.0], [-7.703, 3.851, 0.0], [0.0, 0.0, 30.477]], "symbols": ["Bi", "Cl", "Bi", "O", "O", "Cl", "Bi", "Cl", "Bi", "O", "O", "Cl", "Bi", "Cl", "Bi", "O", "O", "Cl", "Bi", "Cl", "Bi", "O", "O", "Cl", "Bi", "Cl", "Bi", "O", "O", "Cl", "Ru", "Ru", "Ru", "Ru", "Ru", "Ru", "Al", "Al", "Al", "Al", "Al", "Al", "Ru", "Ru", "Ru", "Ru", "Ru", "Ru", "Al", "Al", "Al", "Al", "Al", "Al", "Ru", "Ru", "Ru", "Ru", "Ru", "Ru", "Al", "Al", "Al", "Al", "Al", "Al", "Ru", "Ru", "Ru", "Ru", "Ru", "Ru", "Al", "Al", "Al", "Al", "Al", "Al", "Ru", "Ru", "Ru", "Ru", "Ru", "Ru", "Al", "Al", "Al", "Al", "Al", "Al"], "positions_A": [[-6.423, 8.169, 22.09], [-4.496, 10.092, 23.471], [-4.49, 10.096, 19.558], [-6.415, 10.102, 20.81], [-4.499, 8.16, 20.815], [-6.32, 8.078, 18.088], [-6.414, 12.025, 22.09], [-4.49, 13.957, 23.47], [-4.495, 13.943, 19.553], [-6.418, 13.953, 20.818], [-4.505, 12.025, 20.808], [-6.446, 12.186, 18.101], [-2.569, 4.321, 22.08], [-0.64, 6.249, 23.467], [-0.644, 6.25, 19.567], [-2.555, 6.25, 20.814], [-0.624, 4.327, 20.81], [-2.528, 4.351, 18.26], [-2.569, 8.177, 22.082], [-0.641, 10.105, 23.469], [-0.632, 10.098, 19.55], [-2.585, 10.1, 20.81], [-0.631, 8.183, 20.809], [-2.572, 8.139, 18.252], [-2.563, 12.026, 22.084], [-0.638, 13.947, 23.467], [-0.644, 13.96, 19.551], [-2.572, 13.942, 20.812], [-0.652, 12.022, 20.819], [-2.731, 11.96, 18.089], [1.851, 3.891, 15.559], [0.089, -0.044, 15.51], [-0.651, 5.164, 15.432], [-2.553, 1.278, 15.562], [-3.181, 6.406, 15.454], [-5.158, 2.582, 15.423], [-3.576, 8.943, 15.396], [-5.417, 5.215, 15.384], [1.644, 6.456, 15.379], [-0.342, 2.531, 15.379], [-0.939, 7.726, 15.387], [-2.902, 3.817, 15.411], [2.889, 5.777, 13.318], [0.963, 1.926, 13.318], [0.321, 7.061, 13.318], [-1.605, 3.21, 13.318], [-2.247, 8.345, 13.318], [-4.172, 4.493, 13.318], [-6.419, 3.21, 13.365], [-4.493, 7.061, 13.365], [-1.284, 0.642, 13.365], [0.642, 4.493, 13.365], [-3.852, 1.926, 13.365], [-1.926, 5.777, 13.365], [0.0, 0.0, 11.242], [1.926, 3.852, 11.242], [-2.568, 1.284, 11.242], [-0.642, 5.135, 11.242], [-5.135, 2.568, 11.242], [-3.21, 6.419, 11.242], [-5.456, 5.135, 11.212], [-3.53, 8.987, 11.212], [-0.321, 2.568, 11.212], [1.605, 6.419, 11.212], [-2.889, 3.852, 11.212], [-0.963, 7.703, 11.212], [0.963, 1.926, 9.108], [2.889, 5.777, 9.108], [-1.605, 3.21, 9.108], [0.321, 7.061, 9.108], [-4.172, 4.493, 9.108], [-2.247, 8.345, 9.108], [-4.493, 7.061, 9.135], [-6.419, 3.21, 9.135], [0.642, 4.493, 9.135], [-1.284, 0.642, 9.135], [-1.926, 5.777, 9.135], [-3.852, 1.926, 9.135], [1.926, 3.852, 7.022], [0.0, 0.0, 7.022], [-0.642, 5.135, 7.022], [-2.568, 1.284, 7.022], [-3.21, 6.419, 7.022], [-5.135, 2.568, 7.022], [-3.53, 8.987, 6.998], [-5.456, 5.135, 6.998], [1.605, 6.419, 6.998], [-0.321, 2.568, 6.998], [-0.963, 7.703, 6.998], [-2.889, 3.852, 6.998]]}}, {"contact_thickness": "6 planes", "contact_strains": [0.023, -0.0355], "area_A2": 74.17, "weight": 0.5, "values": {"electron_barrier_eV": -0.371, "hole_barrier_eV": 3.793, "work_function_of_slab_underside_eV": 4.834, "vacuum_level_change_on_adding_sheet_eV": -0.451, "rigid_work_of_separation_J_per_m2": 0.501, "spacing_between_outer_planes_A": 2.728}, "largest_force_eV_per_A": 0.011, "structure_from_learned_potential": {"cell_A": [[3.851, 7.703, 0.0], [-7.703, 3.851, 0.0], [0.0, 0.0, 32.601]], "symbols": ["Bi", "Cl", "Bi", "O", "O", "Cl", "Bi", "Cl", "Bi", "O", "O", "Cl", "Bi", "Cl", "Bi", "O", "O", "Cl", "Bi", "Cl", "Bi", "O", "O", "Cl", "Bi", "Cl", "Bi", "O", "O", "Cl", "Ru", "Ru", "Ru", "Ru", "Ru", "Ru", "Al", "Al", "Al", "Al", "Al", "Al", "Ru", "Ru", "Ru", "Ru", "Ru", "Ru", "Al", "Al", "Al", "Al", "Al", "Al", "Ru", "Ru", "Ru", "Ru", "Ru", "Ru", "Al", "Al", "Al", "Al", "Al", "Al", "Ru", "Ru", "Ru", "Ru", "Ru", "Ru", "Al", "Al", "Al", "Al", "Al", "Al", "Ru", "Ru", "Ru", "Ru", "Ru", "Ru", "Al", "Al", "Al", "Al", "Al", "Al", "Ru", "Ru", "Ru", "Ru", "Ru", "Ru", "Al", "Al", "Al", "Al", "Al", "Al"], "positions_A": [[-6.37, 8.17, 24.213], [-4.446, 10.091, 25.594], [-4.449, 10.096, 21.677], [-6.362, 10.102, 22.928], [-4.447, 8.159, 22.924], [-6.244, 8.068, 20.171], [-6.367, 12.034, 24.208], [-4.451, 13.952, 25.601], [-4.441, 13.949, 21.678], [-6.37, 13.96, 22.923], [-4.453, 12.026, 22.917], [-6.413, 12.212, 20.172], [-2.516, 4.327, 24.202], [-0.579, 6.263, 25.597], [-0.578, 6.251, 21.68], [-2.498, 6.249, 22.923], [-0.573, 4.33, 22.926], [-2.464, 4.374, 20.282], [-2.515, 8.176, 24.197], [-0.594, 10.098, 25.594], [-0.586, 10.108, 21.668], [-2.534, 10.101, 22.915], [-0.581, 8.187, 22.909], [-2.521, 8.113, 20.275], [-2.518, 12.021, 24.204], [-0.578, 13.946, 25.598], [-0.594, 13.956, 21.679], [-2.518, 13.942, 22.932], [-0.599, 12.021, 22.937], [-2.68, 11.955, 20.128], [1.872, 3.877, 17.711], [0.061, -0.044, 17.664], [-0.659, 5.17, 17.598], [-2.539, 1.259, 17.705], [-3.198, 6.411, 17.622], [-5.147, 2.572, 17.59], [-3.567, 8.961, 17.536], [-5.43, 5.192, 17.532], [1.626, 6.429, 17.527], [-0.336, 2.551, 17.522], [-0.94, 7.716, 17.525], [-2.9, 3.809, 17.561], [2.889, 5.777, 15.47], [0.963, 1.926, 15.47], [0.321, 7.061, 15.47], [-1.605, 3.21, 15.47], [-2.247, 8.345, 15.47], [-4.172, 4.493, 15.47], [-6.419, 3.21, 15.521], [-4.493, 7.061, 15.521], [-1.284, 0.642, 15.521], [0.642, 4.493, 15.521], [-3.852, 1.926, 15.521], [-1.926, 5.777, 15.521], [0.0, 0.0, 13.386], [1.926, 3.852, 13.386], [-2.568, 1.284, 13.386], [-0.642, 5.135, 13.386], [-5.135, 2.568, 13.386], [-3.21, 6.419, 13.386], [-5.456, 5.135, 13.347], [-3.53, 8.987, 13.347], [-0.321, 2.568, 13.347], [1.605, 6.419, 13.347], [-2.889, 3.852, 13.347], [-0.963, 7.703, 13.347], [0.963, 1.926, 11.223], [2.889, 5.777, 11.223], [-1.605, 3.21, 11.223], [0.321, 7.061, 11.223], [-4.172, 4.493, 11.223], [-2.247, 8.345, 11.223], [-4.493, 7.061, 11.257], [-6.419, 3.21, 11.257], [0.642, 4.493, 11.257], [-1.284, 0.642, 11.257], [-1.926, 5.777, 11.257], [-3.852, 1.926, 11.257], [1.926, 3.852, 9.13], [0.0, 0.0, 9.13], [-0.642, 5.135, 9.13], [-2.568, 1.284, 9.13], [-3.21, 6.419, 9.13], [-5.135, 2.568, 9.13], [-3.53, 8.987, 9.098], [-5.456, 5.135, 9.098], [1.605, 6.419, 9.098], [-0.321, 2.568, 9.098], [-0.963, 7.703, 9.098], [-2.889, 3.852, 9.098], [2.889, 5.777, 7.0], [0.963, 1.926, 7.0], [0.321, 7.061, 7.0], [-1.605, 3.21, 7.0], [-2.247, 8.345, 7.0], [-4.172, 4.493, 7.0], [-6.419, 3.21, 7.007], [-4.493, 7.061, 7.007], [-1.284, 0.642, 7.007], [0.642, 4.493, 7.007], [-3.852, 1.926, 7.007], [-1.926, 5.777, 7.007]]}, "structure_after_dft": {"cell_A": [[3.851, 7.703, 0.0], [-7.703, 3.851, 0.0], [0.0, 0.0, 32.601]], "symbols": ["Bi", "Cl", "Bi", "O", "O", "Cl", "Bi", "Cl", "Bi", "O", "O", "Cl", "Bi", "Cl", "Bi", "O", "O", "Cl", "Bi", "Cl", "Bi", "O", "O", "Cl", "Bi", "Cl", "Bi", "O", "O", "Cl", "Ru", "Ru", "Ru", "Ru", "Ru", "Ru", "Al", "Al", "Al", "Al", "Al", "Al", "Ru", "Ru", "Ru", "Ru", "Ru", "Ru", "Al", "Al", "Al", "Al", "Al", "Al", "Ru", "Ru", "Ru", "Ru", "Ru", "Ru", "Al", "Al", "Al", "Al", "Al", "Al", "Ru", "Ru", "Ru", "Ru", "Ru", "Ru", "Al", "Al", "Al", "Al", "Al", "Al", "Ru", "Ru", "Ru", "Ru", "Ru", "Ru", "Al", "Al", "Al", "Al", "Al", "Al", "Ru", "Ru", "Ru", "Ru", "Ru", "Ru", "Al", "Al", "Al", "Al", "Al", "Al"], "positions_A": [[-6.41, 8.166, 24.222], [-4.484, 10.088, 25.603], [-4.477, 10.091, 21.692], [-6.403, 10.097, 22.941], [-4.488, 8.158, 22.947], [-6.309, 8.076, 20.216], [-6.403, 12.021, 24.222], [-4.48, 13.95, 25.602], [-4.483, 13.939, 21.688], [-6.406, 13.948, 22.95], [-4.493, 12.021, 22.94], [-6.43, 12.183, 20.223], [-2.557, 4.316, 24.214], [-0.627, 6.245, 25.6], [-0.633, 6.244, 21.699], [-2.543, 6.244, 22.947], [-0.613, 4.322, 22.942], [-2.52, 4.345, 20.388], [-2.556, 8.171, 24.215], [-0.63, 10.098, 25.601], [-0.622, 10.095, 21.685], [-2.573, 10.095, 22.944], [-0.62, 8.177, 22.941], [-2.563, 8.138, 20.387], [-2.553, 12.02, 24.218], [-0.627, 13.943, 25.599], [-0.634, 13.953, 21.686], [-2.56, 13.938, 22.947], [-0.64, 12.017, 22.954], [-2.699, 11.962, 20.234], [1.845, 3.889, 17.674], [0.089, -0.054, 17.617], [-0.655, 5.17, 17.546], [-2.548, 1.276, 17.677], [-3.174, 6.397, 17.562], [-5.17, 2.588, 17.534], [-3.583, 8.929, 17.529], [-5.416, 5.223, 17.518], [1.642, 6.454, 17.512], [-0.342, 2.528, 17.508], [-0.936, 7.736, 17.52], [-2.906, 3.806, 17.545], [2.889, 5.777, 15.456], [0.963, 1.926, 15.456], [0.321, 7.061, 15.456], [-1.605, 3.21, 15.456], [-2.247, 8.345, 15.456], [-4.172, 4.493, 15.456], [-6.419, 3.21, 15.466], [-4.493, 7.061, 15.466], [-1.284, 0.642, 15.466], [0.642, 4.493, 15.466], [-3.852, 1.926, 15.466], [-1.926, 5.777, 15.466], [0.0, 0.0, 13.344], [1.926, 3.852, 13.344], [-2.568, 1.284, 13.344], [-0.642, 5.135, 13.344], [-5.135, 2.568, 13.344], [-3.21, 6.419, 13.344], [-5.456, 5.135, 13.354], [-3.53, 8.987, 13.354], [-0.321, 2.568, 13.354], [1.605, 6.419, 13.354], [-2.889, 3.852, 13.354], [-0.963, 7.703, 13.354], [0.963, 1.926, 11.235], [2.889, 5.777, 11.235], [-1.605, 3.21, 11.235], [0.321, 7.061, 11.235], [-4.172, 4.493, 11.235], [-2.247, 8.345, 11.235], [-4.493, 7.061, 11.218], [-6.419, 3.21, 11.218], [0.642, 4.493, 11.218], [-1.284, 0.642, 11.218], [-1.926, 5.777, 11.218], [-3.852, 1.926, 11.218], [1.926, 3.852, 9.11], [0.0, 0.0, 9.11], [-0.642, 5.135, 9.11], [-2.568, 1.284, 9.11], [-3.21, 6.419, 9.11], [-5.135, 2.568, 9.11], [-3.53, 8.987, 9.128], [-5.456, 5.135, 9.128], [1.605, 6.419, 9.128], [-0.321, 2.568, 9.128], [-0.963, 7.703, 9.128], [-2.889, 3.852, 9.128], [2.889, 5.777, 7.014], [0.963, 1.926, 7.014], [0.321, 7.061, 7.014], [-1.605, 3.21, 7.014], [-2.247, 8.345, 7.014], [-4.172, 4.493, 7.014], [-6.419, 3.21, 7.0], [-4.493, 7.061, 7.0], [-1.284, 0.642, 7.0], [0.642, 4.493, 7.0], [-3.852, 1.926, 7.0], [-1.926, 5.777, 7.0]]}}], "notes_on_the_results": {"notes": ["in the slab's own method the sheet's conduction edge lies at −0.16 eV from the Fermi level, so with 0.1 eV of smearing electrons enter that band and hold the Fermi level there; the electron barrier uses HSE06's edge with its spin–orbit shift, which lies at −0.21 eV from that one", "a negative electron barrier means that there is none, and its size is overstated, by up to 0.21 eV, since in the slab's own method, which has no spin–orbit coupling, that band begins to fill so much later", "some of the sheet's atoms lie about a bond's length from the contact's, so mixed states may lie in its gap"]}, "run_times": ["starting structure from the learned potential PET-MAD, 2 runs (90 to 102 atoms): 47 to 52 s each on 16 vCPUs (AMD EPYC).", "r²SCAN+rVV10 relaxation in our DFT code (90 atoms): 565 s on 16 vCPUs (Intel Xeon).", "r²SCAN+rVV10 single point in our DFT code, 2 runs (90 to 102 atoms): 137 to 174 s each on 60 vCPUs (AMD EPYC).", "r²SCAN+rVV10 single points on the whole and its two parts in our DFT code (90 atoms): 241 s on 16 vCPUs (Intel Xeon).", "r²SCAN+rVV10 relaxation in our DFT code (102 atoms): 190 s on 60 vCPUs (AMD EPYC).", "r²SCAN+rVV10 single points on the whole and its two parts in our DFT code (102 atoms): 111 s on 60 vCPUs (AMD EPYC).", "HSE06 run on the free sheet of BiOCl for its spin–orbit shifts, without the coupling, started from r²SCAN, in our DFT code (6 atoms): 737 s on 16 vCPUs (Intel Xeon).", "HSE06 run on the free sheet of BiOCl for its spin–orbit shifts, with the coupling, started from r²SCAN, in our DFT code (6 atoms): 1,462 s on 16 vCPUs (Intel Xeon)."]}